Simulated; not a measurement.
{"formula": "Rb3NaV2Cl9", "space_group": "C2/m", "property": "band gap", "method": {"name": "HSE06, without phonons or spin–orbit coupling", "program": "dft", "known_error": "In our tests on 44 magnetic insulators of 3d metals, HSE06 missed the measured gap, mostly an edge of absorption, by 0.7 eV on average, and was usually too wide."}, "notes": ["Whether the gap is direct is judged in the zone of the magnetic cell, which is twice as large as the crystal's primitive cell and folds its bands.", "HSE06 can hold up moments and open a false gap in a compound that is really a metal, as many with one d electron or a mixed valence are.", "The remaining notes are on the crystal's structure and ground state.", "r²SCAN+U+rVV10 can choose the wrong magnetic order, or give one to a crystal that really has none.", "With a U, an order of the d orbitals can distort a crystal far more than it really does."], "caution": "Some of these results are doubtful; see the notes after them.", "structure": {"cell": {"a": 12.195, "b": 7.109, "c": 8.734, "beta": 90.5}, "sites": [["Rb", "2a", 0, 0, 0], ["Rb", "4i", 0.3324, 0, 0.3432], ["Na", "2c", 0, 0, 0.5], ["V", "4i", 0.3351, 0, 0.8368], ["Cl", "2b", 0, 0.5, 0], ["Cl", "4e", 0.25, 0.25, 0], ["Cl", "4i", 0.1742, 0, 0.683], ["Cl", "8j", 0.0862, 0.2602, 0.3186]], "relaxed_in": "r²SCAN+U+rVV10 (U = 1 eV on V)", "starting_structure": "a calculated one from the Alexandria database"}, "values": {"band_gap_eV": 0.54, "gap_type": "direct", "least_direct_gap_eV": 0.54, "sizes_of_the_largest_moments_within_atomic_spheres_μB": {"V": 2.33}}, "ground_state": {"method": "r²SCAN+U+rVV10", "program": "dft", "energy_above_hull_meV_per_atom": 27, "band_gap_eV": 0.16, "magnetic_order": "antiferromagnetic"}, "notes_on_the_results": {"notes": ["Those differ slightly, which adds to the error of any difference between the runs, and can by itself fail a check.", "HSE06 was started in more than one way, since it can stay in whichever state of an open shell it begins with.", "The run that is given began from a filling of the orbitals that a search in PBEsol+U had found, with a U on the d or f orbitals in its semilocal first stage alone.", "It ends 0.6 meV per atom below the state that HSE06 reaches from r²SCAN+U+rVV10's moments alone, on the same structure.", "Its orbitals have less symmetry than the structure, which wasn't relaxed in that state.", "A distortion would probably widen the gap, and an edge may lie at only some of the k-points that the structure makes equivalent.", "Another state of the electrons lies only 0.6 meV per atom above this one in HSE06, and has a gap of about 0.4 eV, so the result hangs on a very small difference in energy.", "The remaining notes are on the crystal's structure and ground state.", "The crystal's relaxation began in space group P-3m1 with 15 atoms in the primitive cell, and didn't keep that symmetry."]}, "run_times": {"this_property": ["HSE06 single point with band energies, 2 runs (30 atoms, 12 k-points, bands at 6 k-points, spin-polarised): 1.8 to 2.7 min each on 32 vCPUs (Intel Xeon).", "PBEsol+U single point, 2 runs (30 atoms, 4 k-points, spin-polarised): 27 to 29 s each on 4 vCPUs (Intel Xeon).", "PBEsol+U search for the lowest filling of the orbitals (30 atoms, 4 k-points, spin-polarised, light settings): 11 min on 4 vCPUs (Intel Xeon).", "HSE06 single point with band energies (30 atoms, 12 k-points, bands at 5 k-points, spin-polarised): 26 min on 32 vCPUs (Intel Xeon).", "Together these used 17 vCPU-hours."]}}